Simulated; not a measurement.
{"formula": "SrCaPtAg", "space_group": "Amm2", "property": "optical response and colour of a metal", "method": {"name": "r²SCAN", "program": "dft", "known_error": "In our tests on 21 metals, its reflectance near 633 nm missed the measured one by 4 percentage points in the median, but by 19 to 28 in copper, TiN and AuAl₂, and in an earlier test by 38 in VN."}, "notes": ["The spectrum is that of independent particles, without local fields or spin–orbit coupling. The free electrons' damping isn't calculated, but taken as 0.1 eV. The transitions between bands are smeared by 0.1 eV, and their lifetimes, which would smooth peaks and dips, are left out.", "A reflectance is a flat surface's at normal incidence, and the colour is that of its mirror reflection in daylight. They and ε are means over polarisations. The film is free-standing and has that mean ε, and the sunlight is AM1.5G. The sphere is far smaller than the wavelength, and a value for a range is a mean over photon energy.", "r²SCAN puts the filled d bands of Ag too high, so any transitions from them begin too low, in a true metal by some tenths of an eV.", "The lowest plasmon is taken as the first energy at which ε₁ rises through zero with an ε₂ under 2, or under 5 if that zero is sharp. The strongest peak of energy loss can lie far higher."], "values": {"unscreened_plasma_energy_of_free_electrons_eV": 4.09, "least_unscreened_plasma_energy_over_polarisations_eV": 3.25, "polarisation_of_plasmon_and_onset": "along a", "lowest_plasmon_eV": 6.36, "interband_onset_eV": null, "reflectance_percent": {"450 nm": 45, "550 nm": 47, "633 nm": 54, "650 nm": 53}, "permittivity_at_633_nm": {"ε1": -3.1, "ε2": 16}, "interband_ε2": {"0.5 eV": 19, "0.75 eV": 14, "1 eV": 9.3, "1.25 eV": 10, "1.5 eV": 18, "2 eV": 14, "3 eV": 8.1, "5 eV": 3.5}, "plasmonic_quality_−ε1/ε2_at_633_nm": 0.2, "colour_CIELAB": {"L*": 75, "a*": 3, "b*": 4, "C*": 5}, "sunlight_absorbed_by_an_opaque_piece_percent": 49, "daylight_through_a_10_nm_film_percent": 36, "width_of_hyperbolic_range_eV": 0.0, "absorption_of_a_small_sphere_in_water_um2_per_um3": {"400 to 700 nm": 23, "700 to 1350 nm": 9.0}, "mean_interband_ε2_from_800_to_2500_nm": 13}, "structure": {"cell": {"a": 4.521, "b": 4.176, "c": 11.224}, "sites": [["Sr", "2a", 0, 0, 0], ["Ca", "2b", 0.5, 0, 0.281], ["Pt", "2a", 0, 0, 0.7221], ["Ag", "2b", 0.5, 0, 0.576]], "relaxed_in": "r²SCAN", "starting_structure": "a calculated one from the Alexandria database"}, "ground_state": {"method": "r²SCAN", "program": "dft", "energy_above_hull_meV_per_atom": 47, "magnetic_order": "none"}, "notes_on_the_results": {"notes": ["The free electrons' plasma energy is 4.09 eV (4.9 along a, 4.0 along b and 3.3 along c). The plasmon is given for light polarised along a, where the crystal conducts best. That polarisation's ε₁ first rises through zero at 1.10 eV, but with an ε₂ of 6.7 that is too damped to count as a plasmon. The lowest zero that is sharp, or has little loss, is the plasmon at 6.36 eV. By axis, the lowest plasmons are: 6.36 eV (a zero at 1.10 eV is too damped) along a, none under 8 eV (a zero at 1.42 eV is too damped) along b and none under 8 eV (a zero at 0.66 eV is too damped) along c.", "Up to 8 eV, the mean ε₂ of the transitions between bands has a local peak of 19 at 1.6 eV. For light polarised along a, the ε₂ of the transitions between bands is already over 1 at 0.3 eV, the lowest energy that is looked at, so no onset is given. A clear window, in which it stays under 1 just above the plasmon, is looked for only where the plasmon lies under 5 eV.", "At 633 nm, by axis, ε is −8.8 + 16i along a, 0.55 + 13i along b and −1.1 + 18i along c. Depending on the polarisation, it reflects 63% along a, 46% along b and 53% along c, a contrast of 17 points.", "Between 0.5 and 5 eV, a small sphere of it in water absorbs with its most prominent peak at 1.07 eV, where its cross-section for each volume is 12 μm² per μm³ and ε is −2.4 + 6.7i for the polarisation that absorbs most. By 5 eV that cross-section has risen further, to 104. The sphere's plasmon needs ε₁ near −3.5 and a small ε₂.", "From 5.17 eV to 7.15 eV, ε₁ is negative for one polarisation and positive for another, and that is the widest of several such stretches. But to count as hyperbolic it has to be larger in size than ε₂ in both, and no such range is 0.05 eV wide. Within that stretch it comes nearest at 6.40 eV, where ε is 0.12 + 1.5i along a, 0.83 + 3.3i along b and −0.69 + 2.5i along c."]}, "run_times": {"this_property": ["r²SCAN single point with independent-particle optics (4 atoms, 576 k-points, 75 bands, k·p interpolation between the k-points): 73 s on 4 vCPUs (AMD EPYC)."]}}